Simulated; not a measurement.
{"step": "Ta(NH2)I3* → Ta(NH2)I2* + I*", "face": "ε-TaN(10-11)", "about": "Part of a network of reactions for the thermal atomic layer deposition of TaN on itself. The slab was cut from the crystal at rev-vdW-DF2's lattice (a = 5.210, c = 2.913 Å), and is 9.2 Å thick, with its lowest 58% of atoms held and N outermost. In rev-vdW-DF2 it had the lowest surface energy of 12 endings with the film's own formula, of 4 low-index faces that aren't polar, each in its smallest cell. In rev-vdW-DF2's tests of this slab with Cl, CO and an adatom, a finer k-mesh than the energies' moved an energy of adsorption by up to 0.02 eV (0.7%), a wider cell (where the site was the same) by 0.006 eV (0.3%), and more held layers by 0.03 eV (1.1%), where the percentages are of those energies' mean size. Vibrations are taken on a rigid slab, so by the reduced mass the stretch of a bond to one of its N, other than H's, can be a quarter or more too low. The film is taken to be this form of the crystal, though it may grow in another, or be amorphous.", "method": "Plane-wave PAW DFT in our DFT code. rev-vdW-DF2 made the structures and vibrations, from starts that learned potentials proposed, and r²SCAN+rVV10, optB88-vdW and RPBE are single points on those structures. optB88-vdW is close kin to rev-vdW-DF2, so their agreement shows little, and RPBE has no dispersion, so it binds large fragments too weakly. A star marks what is adsorbed. Each fragment is alone in its cell on a clean face, where a film that grows is crowded and rough. Energies are electronic, with no zero-point energy unless they say so. The slab is Ta48N48, with its lowest 56 atoms held, in a cell of 1.12 nm² by 25 Å, with a dipole correction. Its k-mesh is 2×2 shifted for structures and 3×3 shifted for energies, which are extrapolated from a Gaussian smearing of 0.2 eV. Each energy had a search for lower electronic states. rev-vdW-DF2's also tested for a magnet, and the other methods have spin only where it found one. Wavenumbers are with the slab held still, so by the reduced mass the stretch of a bond to one of its atoms is too low, by up to about half where that atom is much the lighter. Reactants and products are each at their lowest found, and apart, from runs that aren't among those timed here. Atoms count as bonded within 1.22 times the sum of their covalent radii plus 0.1 Å, and hollows of different stacking aren't told apart.", "search": "The learned potential PET-MAD began 18 scans and 40 guesses with the bonds half made, and refined the lowest, which it also tried at 24 other places. Another learned potential climbed from 32 copies of the lowest tops. DFT tried 4 of the lowest paths, and a lower one may exist. Moves between sites and conformers are taken to be faster than the step. One calculator jumped between all these structures, which is the likely cause of any warning on its trajectory's energy.", "known_errors": ["Against 15 barriers of small molecules on Ru, Rh, Ir and NiAl, derived from measurements (three are those of functionals that match molecular beams, one of them RPBE), the mean absolute error was 0.41 eV (46% of the mean size) in rev-vdW-DF2, 0.50 (55%) in r²SCAN+rVV10, 0.35 (39%) in optB88-vdW and 0.16 (18%) in RPBE. On average rev-vdW-DF2 put the 7 from the gas 0.56 eV (77%) too low, the 5 splittings on the surface 0.29 eV (31%) too low and the 3 recombinations 0.28 eV (22%) too high. In rev-vdW-DF2, 29 differences between them of over 0.2 eV (0.87 on average) were 58% off, and 86% had the right sign. So rev-vdW-DF2 missed our pass mark (0.2 eV and 25%, with differences under 50% off and 85% right in sign). RPBE met it. Trends between faces are barely tested. No measured case had a halogen, a precursor or a large ligand, or was on Mo or a silicide.", "In all 26 whole reactions that were checked against tabulated enthalpies (of metal halides, carbonyls and RuO₄), all four methods put the way from the gaseous precursor to the film too far uphill, by a mean 1.6 to 1.9 eV a molecule (47% to 57% of the mean size). Their spread doesn't show this error, and how it's shared among the steps is unknown.", "A random 162 steps were searched again on PET-MAD alone, about three times as hard and from another seed. In rev-vdW-DF2 its top was over 0.1 eV lower (about 14% of a typical barrier) in 24, and that much higher in 11. Only 10 of the lower ones were converged saddles that lead to the products, and those were at most 0.5 eV lower.", "As a test of the program alone, VASP made r²SCAN+rVV10 single points on the same structures for 1099 steps of smaller fragments without spin. Its barriers differed from our DFT code's by a mean 0.004 eV (0.6% of their mean size), and by at most 0.03."], "outcome": "The top is a saddle that was converged on DFT's forces, with a negative curvature along its mode. DFT relaxations from its two sides gave the structures before and after it. Those could stop at 0.05 eV/Å, so either may be a shelf and no true minimum.", "top_above_the_reactants_eV": {"rev-vdW-DF2": 0.03, "r²SCAN+rVV10": 0.03, "optB88-vdW": 0.03, "RPBE": 0.0, "range": "0.03 eV, of values near zero (0.00 eV without RPBE)"}, "reaction_energy_eV": {"rev-vdW-DF2": -0.5, "r²SCAN+rVV10": -0.53, "optB88-vdW": -0.54, "RPBE": -0.78, "range": "0.28 eV, 48% of their mean size (0.04 eV without RPBE)", "signs": "agree"}, "rates": {"about": "By transition-state theory, at kT/h over the highest in free energy of the top and the two sides, with no tunnelling, diffusion or count of equivalent paths. Where two fragments meet, a constant is per site, and is to be multiplied by both coverages. The adsorbate's atoms vibrate harmonically on a rigid slab, with imaginary modes and those under 50 cm⁻¹ raised to that, which understates the entropy of what is loosely bound.", "°C": [200, 300, 400], "forward": {"rev-vdW-DF2_zero_point_change_to_the_top_eV": 0.0, "rev-vdW-DF2_prefactor_over_the_top_at_300_°C_per_s": "1.7e+12", "log10_rate_constant_per_s": {"rev-vdW-DF2": [12.0, 12.0, 12.1], "r²SCAN+rVV10": [12.0, 12.0, 12.0], "optB88-vdW": [11.9, 12.0, 12.0], "RPBE": [12.2, 12.2, 12.2], "range": [0.3, 0.2, 0.2], "range_without_RPBE": [0.1, 0.0, 0.1]}}, "backward": {"rev-vdW-DF2_zero_point_change_to_the_top_eV": 0.0, "rev-vdW-DF2_prefactor_over_the_top_at_300_°C_per_s": "1.0e+12", "log10_rate_constant_per_s": {"rev-vdW-DF2": [6.3, 7.3, 8.0], "r²SCAN+rVV10": [6.1, 7.1, 7.8], "optB88-vdW": [5.9, 7.0, 7.7], "RPBE": [3.7, 5.1, 6.2], "range": [2.6, 2.2, 1.8], "range_without_RPBE": [0.4, 0.3, 0.3]}}}, "in_rev-vdW-DF2": {"apart": {"Ta(NH2)I3*": "Ta to 2 N and 4 Ta; I to 2 Ta; I to 1 Ta (×2); N to 1 Ta", "Ta(NH2)I2*": "Ta to 1 N and 4 Ta; I to 1 Ta; N to 1 Ta", "I*": "I to 2 Ta"}, "along_the_path": {"before": {"eV_against_the_top_on_the_structures_mesh": -0.02, "parting_Ta1–I4_Å": 3.05, "bonded": "Ta to 2 N and 4 Ta; I to 2 Ta; I to 1 Ta (×2); N to 1 Ta"}, "top": {"eV_against_the_top_on_the_structures_mesh": 0.0, "parting_Ta1–I4_Å": 3.41, "bonded": "Ta to 2 N and 3 Ta; I to 2 Ta; I to 1 Ta (×2); N to 1 Ta"}, "after": {"eV_against_the_top_on_the_structures_mesh": -0.89, "parting_Ta1–I4_Å": 5.62, "bonded": "Ta to 2 N and 4 Ta; I to 2 Ta (×3); N to 1 Ta"}}, "at_the_top": {"bonds_to_the_slab_Å": {"Ta1–N(s)": [2.07, 2.29], "Ta1–Ta(s)": [2.57, 3.24, 3.49], "I2–Ta(s)": [2.91, 3.33], "I3–Ta(s)": [2.87], "I4–Ta(s)": [2.84], "N5–Ta(s)": [2.3]}, "own_bonds_Å": {"Ta1–I2": 3.06, "Ta1–I3": 2.89, "Ta1–I4": 3.41, "Ta1–N5": 2.17, "N5–H6": 1.03, "N5–H7": 1.02}, "bader_charge_e": -0.51, "bader_charges_e": {"Ta1": 1.55, "I2": -0.51, "I3": -0.49, "I4": -0.51, "N5": -1.27, "H6": 0.37, "H7": 0.36}, "work_function_eV": {"clean": 4.28, "with_it": 4.22}, "d_band_centre_of_the_bonded_atoms_when_clean_eV": 0.89, "largest_move_of_a_slab_atom_Å": 0.17, "wavenumbers_cm-1": "34i 34 41 44 65 75 87 105 116 122 138 177 245 330 452 590 719 737 1509 3347 3436", "structure_Å": "Ta1 0.00 0.00 1.08; I2 2.47 -1.60 1.90; I3 -2.15 1.54 2.23; I4 -2.13 -2.34 2.35; N5 1.26 1.72 1.47; H6 0.81 2.44 2.04; H7 2.21 1.60 1.84; Ta(s) -0.77 -0.19 -1.37; Ta(s) 1.20 2.41 -0.72; N(s) 1.29 0.35 -0.79; Ta(s) -1.96 2.42 -0.49; N(s) -0.21 -1.75 -0.01; Ta(s) 1.21 -2.85 -0.92; Ta(s) 3.41 -0.22 -0.49; Ta(s) -1.97 -2.71 -0.46"}}, "notes": ["Past the top further bonds part, to give Ta(NH2)I* + 2 I*, so the path doesn't end at the equation's products, and any backward rate follows only from detailed balance."], "run_times": ["a search for a fragment's poses with the learned potential PET-MAD (103 atoms): 1,172 s on 16 vCPUs (Intel Xeon).", "a search for a step's saddles with the learned potential PET-MAD (103 atoms): 558 s on 16 vCPUs (AMD EPYC).", "rev-vdW-DF2 search for a saddle and its ends in our DFT code, with the learned potential PET-MAD choosing the steps, 2 runs (103 atoms): 3,180 to 3,350 s each on 16 vCPUs (Intel Xeon).", "rev-vdW-DF2 relaxation of a slab in our DFT code (96 atoms): 72 s on 16 vCPUs (AMD EPYC).", "rev-vdW-DF2 single point on a slab in our DFT code, with a search for lower electronic states, 3 runs (96 to 103 atoms): 51 to 1,380 s each on 16 vCPUs (Intel Xeon).", "r²SCAN+rVV10 single point on a slab in our DFT code, with a search for lower electronic states, 2 runs (96 to 103 atoms): 243 to 514 s each on 16 vCPUs (AMD EPYC, Intel Xeon).", "optB88-vdW single point on a slab in our DFT code, with a search for lower electronic states, 2 runs (96 to 103 atoms): 78 to 106 s each on 16 vCPUs (AMD EPYC).", "RPBE single point on a slab in our DFT code, with a search for lower electronic states, 2 runs (96 to 103 atoms): 97 to 153 s each on 16 vCPUs (AMD EPYC, Intel Xeon).", "searches for saddles and their ends with a learned potential, and not DFT (103 atoms): 38 s on one shared H100.", "rev-vdW-DF2 force constants of an adsorbate by finite differences in our DFT code, 2 runs (103 atoms): 516 to 824 s each on 16 vCPUs (AMD EPYC, Intel Xeon)."]}